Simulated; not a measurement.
{"formula": "MnTa4S8", "space_group": "P6_3/mmc", "property": "plasma frequency and Fermi velocity", "method": {"name": "r²SCAN", "program": "The DFT code and BoltzTraP2 26.3.1", "known_error": "In our tests on 28 metals, its plasma frequencies missed the measured ones by 13% in the median and were mostly too high, most of all in the magnets Fe and FeSn, at 1.7 and 2.6 times the measured."}, "notes": ["BoltzTraP2 interpolated the bands from 555 irreducible k-points. The sums over the Fermi surface are at 300 K, without spin–orbit coupling. The plasma frequency is Drude's, unscreened. All electrons are taken to have one mean free path λ, which isn't calculated. Correlations that make electrons heavier are left out.", "These are the figures of the magnetic order that is given, and can change much with that order.", "The remaining notes are on the crystal's structure and ground state.", "Without a U, r²SCAN can turn an insulating sulfide or selenide with moments into a metal, as r²SCAN did GaV₄S₈ in our tests, though most such metals had no gap in HSE06 either.", "r²SCAN can give a metal moments that are too large, or that the real one lacks, and can choose the wrong order."], "structure": {"cell": {"a": 6.678, "c": 12.568}, "sites": [["Mn", "2a", 0, 0, 0], ["Ta", "2b", 0, 0, 0.25], ["Ta", "6h", 0.4933, 0.9866, 0.25], ["S", "4f", "1/3", "2/3", 0.1228], ["S", "12k", 0.1685, 0.337, 0.6272]], "relaxed_in": "r²SCAN", "starting_structure": "a calculated one from the Materials Project"}, "values": {"plasma_frequency_eV": 2.13, "rms_fermi_velocity_1e5_m_per_s": 3.03, "resistivity_times_mean_free_path_1e-16_ohm_m2": 34.2, "lowest_plasma_frequency_eV": 1.28, "highest_plasma_frequency_eV": 2.44, "resistivity_times_mean_free_path_along_best_axis_1e-16_ohm_m2": 26.0, "resistivity_times_mean_free_path_along_worst_axis_1e-16_ohm_m2": 93.3, "spin_polarisation_of_current_percent": -12}, "ground_state": {"method": "r²SCAN", "program": "dft", "energy_above_hull_meV_per_atom": 0, "magnetic_order": "ferromagnetic"}, "notes_on_the_results": {"notes": ["The plasma frequency is 2.44 eV in the ab plane and 1.28 along c, with a root mean square of 2.13.", "The resistivity times λ is 26.0 × 10⁻¹⁶ Ω m² in the ab plane and 93.3 along c, with a harmonic mean of 34.2.", "The mean plasma frequency is 1.41 eV for the majority spin and 1.59 eV for the minority spin, which add in squares. In these sums the two spins have 0.21 and 0.14 states per eV and atom, with root-mean-square velocities of 2.58 and 3.63 × 10⁵ m/s. With one relaxation time, the current's spin polarisation is 12%, in favour of the minority spin."]}, "run_times": {"this_property": ["r²SCAN single point with band energies, 8 runs (26 atoms, 180 k-points, spin-polarised): from 43 s (bands at 40 k-points) to 2.6 min (bands at 320 k-points) on 16 vCPUs (AMD EPYC), summing to 14 min.", "BoltzTraP2, band interpolation and Boltzmann transport, 4 runs (26 atoms): from 3 s (13 bands, 40 irreducible k-points) to 4 s (14 bands, 555 irreducible k-points) on 4 vCPUs, summing to 15 s.", "Together these used 3.7 vCPU-hours."]}}